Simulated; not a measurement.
{"formula": "Sc6WO12", "space_group": "R-3", "property": "point defect", "of": {"defect": "Sc on W's site"}, "method": {"name": "HSE06 supercell at one k-point, with the atoms held where r²SCAN left them after a search in PBEsol, and corrected for its size", "program": "VASP 6.6.1, with our DFT code for the band gap and the permittivities, and pydefect 0.10.1 for the correction", "known_error": "This sort of defect wasn't checked systematically, but donors' levels deeper than 0.1 eV were 0.3 eV from measured ones on average, and anion vacancies' 0.5 eV; it binds localised holes less deeply than our study in r²SCAN, by up to 2 eV in the widest gaps."}, "notes": ["Charges from +1 to −3 were calculated, in a supercell of 114 atoms whose images lie 11.1 Å apart. There, at one mean-value k-point, away from Γ, VASP relaxed 16 defect structures with PBEsol, and then, with r²SCAN, the best at each charge that the defect held. A relaxation stops, often at its first step in the second functional, once it is predicted to gain under 4 meV more in the first or 8 meV in the second, and that gain is counted. One that runs out of steps may have up to 50 meV left. The size correction (after Kumagai and Oba) uses a static permittivity of 23 to 34 by axis.", "Where Sc has a partly filled d or f shell, its levels are less sure, since its structures and spins are r²SCAN's, and a hybrid too can misplace such a shell.", "In such a compound of W, HSE06's gap may be too wide as well as too narrow, and the levels' depths err with it.", "The remaining notes are on the crystal's structure and ground state.", "In a wide-gap oxide of Ti, V, Nb, Ta, Mo or W, the gap in r²SCAN is typically 0 to 15% below the measured edge of absorption, by our tests."], "caution": "Some of these results are doubtful; see the notes after them.", "structure": {"cell": {"a": 9.242, "c": 8.728}, "sites": [["Sc", "18f", 0.0331, 0.2498, 0.639], ["W", "3a", 0, 0, 0], ["O", "18f", 0.0243, 0.1848, 0.8796], ["O", "18f", 0.0242, 0.2169, 0.3945]], "relaxed_in": "r²SCAN", "starting_structure": "a calculated one from the Materials Cloud three-dimensional crystals database, as copied in the data set Massive Atomic Diversity"}, "values": {"host_band_gap_eV": 4.66, "stable_charges": null, "transition_levels": [{"charges": "+1/-1", "above_valence_band_eV": null, "below_conduction_band_eV": null}, {"charges": "-1/-3", "above_valence_band_eV": null, "below_conduction_band_eV": null}]}, "ground_state": {"method": "r²SCAN", "program": "our DFT code", "energy_above_hull_meV_per_atom": 0, "magnetic_order": "none"}, "notes_on_the_results": {"notes": ["VASP then ran HSE06 on six of the defect's structures and on the perfect cell, with the atoms held. Those are the states that were stable in r²SCAN or might become so, and the hybrid hasn't tested any other charge. The valence-band top is the perfect cell's highest level, moved by r²SCAN's step from its k-point to the true top, and the gap of 4.7 eV is HSE06's by our DFT code. These values leave out spin–orbit coupling, which narrows the ground state's gap by 0.07 eV.", "The study in r²SCAN has these doubts. The closed shell at a charge of −1 came out unstable beside a stable open one, from whose structure it wasn't started. So a lower form or spin of it may have been missed, and its energy and levels aren't settled. By this method a hole also traps itself in the perfect crystal, by 0.60 eV, so no more than the rest of its depth binds it to the defect. The hybrid ran only on its structures, so a level beside a charge of −1 isn't settled here either.", "As the Fermi level rises through the gap, the defect's charge seems to go from +1 to −1, then −3. (+1/−1) isn't settled, and came out 1.29 eV above the valence-band top and 3.37 eV below the conduction-band bottom. It takes more than one electron at once, but there the charge 0 lies 0.07 eV higher, so near that a negative U isn't shown. (−1/−3) isn't settled, and came out 1.32 eV above the valence-band top and 3.34 eV below the conduction-band bottom. It takes more than one electron at once (negative U), and there the charge −2 lies 0.26 eV higher.", "Counting from the valence-band top, the study from r²SCAN's energies, in the same gap, has (+1/0) at 1.05 eV; (0/−2) unsettled at 1.16 eV; (−2/−3) at 1.19 eV. That study's energy at a charge of −2 isn't plain r²SCAN's, whose self-interaction tends to spread a carrier. The trapped hole's energy is taken from its orbital, as calculated in the same structure without that carrier. Not all of that study's levels are settled.", "At a charge of −3, it has 6 O at 2.09 Å, where W had 6 O at 1.92 Å. At a charge of −1, it has 6 O at 1.97 to 2.21 Å, where W had 6 O at 1.92 Å, and lies 0.3 Å off the site, and one O atom has moved 1.4 Å off its site. At a charge of +1, it has 6 O at 1.91 to 2.22 Å, where W had 6 O at 1.92 Å, and lies 0.4 Å off the site, and one O atom has moved 1.7 Å off its site.", "At a charge of +1, HSE06 leaves a force of 1.1 eV/Å, net of any in the perfect cell, on an atom, so that state might gain up to some tenths of an eV by relaxing. With self-interaction taken out, the study in r²SCAN traps a hole 1.19 eV from the valence-band top, at a charge of −2. Methods can differ by half an eV or more on such a carrier, even on one structure.", "This Sc has no valence electron left to give once the defect's charge is −3, so at −1 and +1 the further holes are on the host's atoms, some of which may have formed a new bond. Only the nearest neighbours are listed, so longer bonds may be left out."]}, "run_times": {"this_property": ["Our DFT code, HSE06 single point with band energies (19 atoms, 3×3×3 k-mesh, bands at 6 k-points): 71 s on 16 vCPUs (AMD EPYC).", "Our DFT code, r²SCAN single point with band energies (19 atoms, 100 k-points, bands at 4 k-points): 12 s on 4 vCPUs (AMD EPYC).", "Our DFT code, r²SCAN DFPT Γ-point phonons, permittivity and Born charges with their ground state (19 atoms, 54 k-points, further k-points of its own for the field's response): 31 s on 16 vCPUs (AMD EPYC).", "pydefect, finite-size charge corrections, 29 runs: 2 to 10 s each on 4 vCPUs, summing to 95 s.", "Its runs, timed or not, include those on the perfect crystal, and the semilocal search for the defect's structures."]}}